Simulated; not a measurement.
{"formula": "Sb4Se3", "space_group": "R-3m", "property": "Bader charges", "method": {"name": "r²SCAN+rVV10, with Bader's analysis of the density", "program": "our DFT code", "known_error": "In our tests on over 100 crystals, our DFT code's and VASP's mean charges of an element differed by 0.01 e in the median, and by about 0.3 e at most, in perchlorates, where our DFT code's match a calculation with all the electrons."}, "notes": ["Sites are numbered by element in the order of the structure's list, and are given only where an element's atoms differ by 0.05 e or more.", "A Bader charge is not an oxidation state: in a salt it's usually smaller, and in an alloy it also counts how the atoms share the space.", "Our own script averages the atoms' charges, and gives any maximum of the density on a bond between two like atoms of a non-metal or metalloid to those atoms.", "Electrons between the atoms, as in an electride, count as an atom's unless the density has a maximum there.", "The values leave out spin–orbit coupling."], "caution": "The crystal's structure or ground state is in some doubt; see the notes after the results.", "values": {"mean_charges_e": {"Sb": 0.51, "Se": -0.67}, "charges_of_unlike_sites_e": {"Sb1": 0.07, "Sb2": 0.94, "Se1": -0.76, "Se2": -0.63}, "mean_basin_volumes_Å3": {"Sb": 27.6, "Se": 29.5}}, "structure": {"cell": {"a": 4.12, "c": 40.619}, "sites": [["Sb", "6c", 0, 0, 0.147], ["Sb", "6c", 0, 0, 0.2885], ["Se", "3a", 0, 0, 0], ["Se", "6c", 0, 0, 0.4153]], "relaxed_in": "r²SCAN+rVV10", "starting_structure": "a calculated one from the Alexandria database"}, "ground_state": {"method": "r²SCAN+rVV10", "program": "our DFT code", "energy_above_hull_meV_per_atom": 21, "magnetic_order": "none"}, "notes_on_the_results": {"notes": ["The remaining notes are on the crystal's structure and ground state.", "The ground state's bands, in r²SCAN+rVV10, touch or overlap only slightly, and that functional can close a real gap."]}, "run_times": {"this_property": ["Our DFT code, r²SCAN+rVV10 single point with Bader charges (7 atoms, 256 k-points): 14 s on 4 vCPUs (AMD EPYC)."]}}